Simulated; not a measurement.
{"series": "added H (1/4 for each (1×1) cell), on bare close-packed faces of the class: metal", "what_changes": "the material, and with it the slab's cell and thickness", "about": "These values are gathered from the members' own records, and the series may have further members that aren't given here. A pair of members is compared in the methods that have both. The methods disagree on it if two put it in opposite orders, each by more than any stated margin, and it's otherwise too close to tell if one is within that margin. Signs are counted likewise. A percentage is null where the mean size is within the margin. Agreement between methods doesn't show that they're right.", "quantities": [{"quantity": "the mean energy of 1/2 H₂(g) → H(surface), in eV", "methods_and_checks": [{"for": ["bare Ag(111), at 3.5 per nm²", "bare Al(111), at 3.6 per nm²", "bare Cu(111), at 4.6 per nm²", "bare Ir(111), at 3.9 per nm²", "bare Pd(111), at 3.8 per nm²", "bare Pt(111), at 3.7 per nm²", "bare Rh(111), at 4.0 per nm²", "bare Ru(0001), at 4.0 per nm²"], "about": "r²SCAN+rVV10, on the lowest structures that a search on learned potentials and DFT's relaxations found. A mean or a change counts from the starting surface. RPBE and rev-vdW-DF2 are single points on the r²SCAN+rVV10 structures and lattice, and of those only rev-vdW-DF2 has dispersion. The cell keeps the untreated lattice, so a modified layer can be strained. Energies have no zero-point, thermal or spin–orbit terms, and none is a barrier. Against measurements, r²SCAN+rVV10 overbound atoms on metals by a mean 12% of their bonds (28% for halogens), where RPBE erred by 5%, and its shifts of levels were off by 38%. Both missed our marks."}, {"for": ["bare Co(0001), at 4.8 per nm²", "bare Ni(111), at 4.8 per nm²"], "about": "r²SCAN+rVV10, on the lowest structures that a search on learned potentials and DFT's relaxations found. A mean or a change counts from the starting surface. The cell keeps the untreated lattice, so a modified layer can be strained. Energies have no zero-point, thermal or spin–orbit terms, and none is a barrier. Against measurements, r²SCAN+rVV10 overbound atoms on metals by a mean 12% of their bonds (28% for halogens), where RPBE erred by 5%, and its shifts of levels were off by 38%. Both missed our marks."}], "members": [{"member": "bare Ag(111), at 3.5 per nm²", "note": "The added atoms lie on the surface, and break none of its back bonds.", "r²SCAN+rVV10": 0.08, "RPBE": 0.33, "rev-vdW-DF2": 0.18}, {"member": "bare Al(111), at 3.6 per nm²", "note": "The added atoms lie on the surface, and break none of its back bonds.", "r²SCAN+rVV10": 0.21, "RPBE": 0.38, "rev-vdW-DF2": 0.27}, {"member": "bare Co(0001), at 4.8 per nm²", "note": "The added atoms lie on the surface, and break none of its back bonds.", "r²SCAN+rVV10": -0.63, "RPBE": -0.37, "rev-vdW-DF2": -0.52}, {"member": "bare Cu(111), at 4.6 per nm²", "note": "The added atoms lie on the surface, and break none of its back bonds.", "r²SCAN+rVV10": -0.37, "RPBE": -0.07, "rev-vdW-DF2": -0.21}, {"member": "bare Ir(111), at 3.9 per nm²", "note": "The added atoms lie on the surface, and break none of its back bonds.", "r²SCAN+rVV10": -0.62, "RPBE": -0.39, "rev-vdW-DF2": -0.51}, {"member": "bare Ni(111), at 4.8 per nm²", "note": "The added atoms lie on the surface, and break none of its back bonds. Its own record lists a doubt.", "r²SCAN+rVV10": -0.55, "RPBE": -0.36, "rev-vdW-DF2": -0.54}, {"member": "bare Pd(111), at 3.8 per nm²", "note": "The added atoms lie on the surface, and break none of its back bonds. Its own record lists a doubt.", "r²SCAN+rVV10": -0.64, "RPBE": -0.36, "rev-vdW-DF2": -0.54}, {"member": "bare Pt(111), at 3.7 per nm²", "note": "The added atoms lie on the surface, and break none of its back bonds. Its own record lists a doubt.", "r²SCAN+rVV10": -0.59, "RPBE": -0.4, "rev-vdW-DF2": -0.5}, {"member": "bare Rh(111), at 4.0 per nm²", "note": "The added atoms lie on the surface, and break none of its back bonds. Its own record lists a doubt.", "r²SCAN+rVV10": -0.62, "RPBE": -0.37, "rev-vdW-DF2": -0.52}, {"member": "bare Ru(0001), at 4.0 per nm²", "note": "The added atoms lie on the surface, and break none of its back bonds.", "r²SCAN+rVV10": -0.72, "RPBE": -0.46, "rev-vdW-DF2": -0.61}], "agreement": {"margin": 0.03, "RPBE against r²SCAN+rVV10": {"on_each_member's_sign": {"agree": 10, "disagree": 0}, "on_each_pair's_order": {"agree": 31, "disagree": 1, "too_close_to_tell": 13}, "mean_difference": 0.238, "mean_absolute_difference_as_percent_of_the_mean_size": 47.3, "mean_absolute_difference_in_changes_between_members_as_percent_of_their_mean_size": 15.0}, "rev-vdW-DF2 against r²SCAN+rVV10": {"on_each_member's_sign": {"agree": 10, "disagree": 0}, "on_each_pair's_order": {"agree": 31, "disagree": 1, "too_close_to_tell": 13}, "mean_difference": 0.095, "mean_absolute_difference_as_percent_of_the_mean_size": 18.9, "mean_absolute_difference_in_changes_between_members_as_percent_of_their_mean_size": 12.2}}}, {"quantity": "the change of the work function, in eV", "methods_and_checks": [{"for": ["bare Ag(111), at 3.5 per nm²", "bare Al(111), at 3.6 per nm²", "bare Cu(111), at 4.6 per nm²", "bare Ir(111), at 3.9 per nm²", "bare Pd(111), at 3.8 per nm²", "bare Pt(111), at 3.7 per nm²", "bare Rh(111), at 4.0 per nm²", "bare Ru(0001), at 4.0 per nm²"], "about": "r²SCAN+rVV10, on the lowest structures that a search on learned potentials and DFT's relaxations found. A mean or a change counts from the starting surface. RPBE and rev-vdW-DF2 are single points on the r²SCAN+rVV10 structures and lattice, and of those only rev-vdW-DF2 has dispersion. The cell keeps the untreated lattice, so a modified layer can be strained. Energies have no zero-point, thermal or spin–orbit terms, and none is a barrier. Against measurements, r²SCAN+rVV10 overbound atoms on metals by a mean 12% of their bonds (28% for halogens), where RPBE erred by 5%, and its shifts of levels were off by 38%. Both missed our marks."}, {"for": ["bare Co(0001), at 4.8 per nm²", "bare Ni(111), at 4.8 per nm²"], "about": "r²SCAN+rVV10, on the lowest structures that a search on learned potentials and DFT's relaxations found. A mean or a change counts from the starting surface. The cell keeps the untreated lattice, so a modified layer can be strained. Energies have no zero-point, thermal or spin–orbit terms, and none is a barrier. Against measurements, r²SCAN+rVV10 overbound atoms on metals by a mean 12% of their bonds (28% for halogens), where RPBE erred by 5%, and its shifts of levels were off by 38%. Both missed our marks."}], "members": [{"member": "bare Ag(111), at 3.5 per nm²", "r²SCAN+rVV10": 0.08, "RPBE": 0.09, "rev-vdW-DF2": 0.07}, {"member": "bare Al(111), at 3.6 per nm²", "r²SCAN+rVV10": -0.12, "RPBE": -0.11, "rev-vdW-DF2": -0.09}, {"member": "bare Co(0001), at 4.8 per nm²", "r²SCAN+rVV10": -0.08, "RPBE": -0.04, "rev-vdW-DF2": -0.05}, {"member": "bare Cu(111), at 4.6 per nm²", "r²SCAN+rVV10": -0.02, "RPBE": 0.0, "rev-vdW-DF2": -0.02}, {"member": "bare Ir(111), at 3.9 per nm²", "r²SCAN+rVV10": -0.09, "RPBE": -0.06, "rev-vdW-DF2": -0.11}, {"member": "bare Ni(111), at 4.8 per nm²", "note": "Its own record lists a doubt.", "r²SCAN+rVV10": 0.1, "RPBE": 0.04, "rev-vdW-DF2": 0.03}, {"member": "bare Pd(111), at 3.8 per nm²", "note": "Its own record lists a doubt.", "r²SCAN+rVV10": 0.11, "RPBE": 0.08, "rev-vdW-DF2": 0.06}, {"member": "bare Pt(111), at 3.7 per nm²", "note": "Its own record lists a doubt.", "r²SCAN+rVV10": -0.19, "RPBE": -0.17, "rev-vdW-DF2": -0.22}, {"member": "bare Rh(111), at 4.0 per nm²", "note": "Its own record lists a doubt.", "r²SCAN+rVV10": 0.07, "RPBE": 0.06, "rev-vdW-DF2": 0.03}, {"member": "bare Ru(0001), at 4.0 per nm²", "r²SCAN+rVV10": 0.03, "RPBE": 0.04, "rev-vdW-DF2": 0.02}], "agreement": {"margin": 0.03, "RPBE against r²SCAN+rVV10": {"on_each_member's_sign": {"agree": 8, "disagree": 0, "too_close_to_tell": 2}, "on_each_pair's_order": {"agree": 35, "disagree": 0, "too_close_to_tell": 10}, "mean_difference": 0.004, "mean_absolute_difference_as_percent_of_the_mean_size": 27.0, "mean_absolute_difference_in_changes_between_members_as_percent_of_their_mean_size": 26.8}, "rev-vdW-DF2 against r²SCAN+rVV10": {"on_each_member's_sign": {"agree": 6, "disagree": 0, "too_close_to_tell": 4}, "on_each_pair's_order": {"agree": 34, "disagree": 0, "too_close_to_tell": 11}, "mean_difference": -0.017, "mean_absolute_difference_as_percent_of_the_mean_size": 32.6, "mean_absolute_difference_in_changes_between_members_as_percent_of_their_mean_size": 30.9}}}]}